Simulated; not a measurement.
{"step": "Rh(CH2CHCHCH2)(Cp)* → Rh(cyclo[CCHCHCHCH])(CH2CHCHCH2)* + H*", "covered_by": "NH*, 9 in the cell, or 5.7 a nm²", "abbreviations": {"Cp": "cyclopentadienyl, C5H5"}, "face": "Rh(111)", "about": "Part of a network of reactions for the thermal atomic layer deposition of Rh on itself. The slab was cut from the crystal at rev-vdW-DF2's lattice (a = 3.811 Å), and is 6.6 Å thick, with its lowest 50% of atoms held. In rev-vdW-DF2's tests of this slab with Cl, CO and an adatom, a finer k-mesh than the energies' moved an energy of adsorption by up to 0.01 eV (0.6%), a wider cell (where the site was the same) by 0.04 eV (2.1%), and more held layers by 0.06 eV (3.0%), where the percentages are of those energies' mean size. The clean slab has no moment in rev-vdW-DF2, but r²SCAN+rVV10 has a magnetic state that is 3 meV an atom lower, which isn't used.", "method": "Plane-wave PAW DFT in our DFT code. rev-vdW-DF2 made the structures and vibrations, from starts that learned potentials proposed, and r²SCAN+rVV10, optB88-vdW and RPBE are single points on those structures. optB88-vdW is close kin to rev-vdW-DF2, so their agreement shows little. RPBE has no dispersion, so it binds large fragments too weakly, to the slab and to each other. A star marks what is adsorbed. Energies are electronic, with no zero-point energy unless they say so. PET-MAD ran with D3 dispersion. The slab is Rh100, with its lowest 50 atoms held, in a cell of 1.57 nm² by 25 Å, with a dipole correction. Its k-mesh is 2×2 shifted for structures and 3×3 for energies, which are extrapolated from a Gaussian smearing of 0.2 eV. Each energy had a search for lower electronic states. rev-vdW-DF2's also tested for a magnet, and the other methods have spin only where it found one. In a bond or a structure the slab's atoms are marked (s) and the layer's (l), and z is from the slab's highest atom under the layer alone. Atoms count as bonded within 1.22 times the sum of their covalent radii plus 0.1 Å, and hollows of different stacking aren't told apart. Wavenumbers are with the slab held still, so by the reduced mass the stretch of a bond to one of its atoms is too low, by up to about half where that atom is much the lighter. The layer is held still too, so the stretch of a heavy atom's bond to one of its light atoms can be several times too low. The layer's copies are spectators, and whatever the equation names is added to them. Every structure has that same count, which stay whole on the slab but are arranged anew, and its energy is taken against the layer alone, as its own search arranged it, which needn't be the lowest way. What is added can squeeze the spectators into the rest of a small cell, which can cost more than on a wide face at this coverage. Only a metal atom that is added, bare or in a complex, may bond to spectators, and not if one of its ligands is their like. Any other bond to one counts as another species, and so as another step. Whether such a layer would form, or last at a process's temperature, isn't tested here. Each reactant and product is at its lowest found, in a cell of its own with the whole layer. But Rh(CH2CHCHCH2)(Cp)* was sought by landing the free molecule, so a lower form may lie behind a barrier. A path may pass through such a form, and the values still count from the given one.", "the_layer_alone_in_rev-vdW-DF2": {"copies_by_their_bonds": {"N to 3 Rh": 9}}, "search": "The learned potential PET-MAD began 18 scans and 40 guesses with the bonds half made, tried tops in 64 further arrangements of the spectators, and refined the lowest. DFT tried 3 of its lowest paths, and a lower one may exist. Moves between sites, of the spectators too, are taken to be faster than the step.", "known_errors": ["Against 15 barriers of small molecules on Ru, Rh, Ir and NiAl, derived from measurements (three are those of functionals that match molecular beams, one of them RPBE), the mean absolute error was 0.41 eV (46% of the mean size) in rev-vdW-DF2, 0.50 (55%) in r²SCAN+rVV10, 0.35 (39%) in optB88-vdW and 0.16 (18%) in RPBE. On average rev-vdW-DF2 put the 7 from the gas 0.56 eV (77%) too low, the 5 splittings on the surface 0.29 eV (31%) too low and the 3 recombinations 0.28 eV (22%) too high. In rev-vdW-DF2, 29 differences between them of over 0.2 eV (0.87 on average) were 58% off, and 86% had the right sign. So rev-vdW-DF2 missed our pass mark (0.2 eV and 25%, with differences under 50% off and 85% right in sign). RPBE met it. Trends between faces are barely tested. No measured case had a halogen, a precursor or a large ligand, or was on Mo or a silicide.", "In all 26 whole reactions that were checked against tabulated enthalpies (of metal halides, carbonyls and RuO₄), all four methods put the way from the gaseous precursor to the film too far uphill, by a mean 1.6 to 1.9 eV a molecule (47% to 57% of the mean size). Their spread doesn't show this error, and how it's shared among the steps is unknown.", "That check is of clean faces. Among spectators only two values were checked, water's binding among O on Ru and CO's barrier to burning among O on Rh (with 0.44 of a layer, against the measured 0.5), and the mean absolute error was 0.18 eV (20% of the mean size) in rev-vdW-DF2, 0.33 (37%) in r²SCAN+rVV10, 0.18 (21%) in optB88-vdW and 0.27 (30%) in RPBE. These are too few for a pass.", "A lower arrangement may exist. A fragment that is no step's reactant has seldom had such a start.", "Of 161 random states and tops on covered faces, a search twice as long from another seed found one lower by over 0.1 eV for 29 (18%), by 1.12 eV at most, and only a higher one for 25. It found one for 1 of the 2 that had none.", "In 14 random cases with no spin in the narrower cells, VASP's r²SCAN+rVV10 gave the saddles' heights over their two ends within 0.008 eV of this program's on average (1.0% of their mean size), and 0.04 eV at worst."], "outcome": "The top is a saddle that was converged on DFT's forces, with a negative curvature along its mode. DFT relaxations from its two sides gave the structures before and after it. Those could stop at 0.05 eV/Å, so either may be a shelf and no true minimum.", "top_above_the_reactants_eV": {"covered": {"rev-vdW-DF2": 0.44, "r²SCAN+rVV10": 0.4, "optB88-vdW": 0.53, "RPBE": 0.58, "range": "0.18 eV, 37% of their mean size (0.13 eV without RPBE)"}, "clean": {"rev-vdW-DF2": 0.54, "r²SCAN+rVV10": 0.54, "optB88-vdW": 0.58, "RPBE": 0.69}}, "top_above_the_free_molecule_eV": {"covered": {"rev-vdW-DF2": -0.59, "r²SCAN+rVV10": -1.07, "optB88-vdW": -0.52, "RPBE": 2.14, "range": "3.21 eV, 297% of their mean size (0.55 eV without RPBE)", "signs": "differ, but only by RPBE's"}, "clean": {"rev-vdW-DF2": -2.3, "r²SCAN+rVV10": -2.75, "optB88-vdW": -2.22, "RPBE": 0.12}}, "rise_of_the_top_from_the_clean_face_eV": {"rev-vdW-DF2": 1.7, "r²SCAN+rVV10": 1.67, "optB88-vdW": 1.7, "RPBE": 2.02, "range": "0.35 eV, 20% of their mean size (0.03 eV without RPBE)", "signs": "agree"}, "entrance": "PET-MAD pressed the molecule through the layer onto the slab and lifted it off in several ways, and DFT relaxed only the highest point of the lowest one or two, with the height of its centre held and springs that keep its bonds from stretching far, which can raise it. A point whose layer then moved by over 0.8 Å is passed over, so the easiest way in may be lower. It lay 4.6 Å from the slab, and at -0.17 eV against the free molecule in rev-vdW-DF2. So no clear barrier over the gas was seen, but the potential may hide one further in.", "rates": {"about": "By transition-state theory, at kT/h over the highest in free energy of the top and the two sides, with no tunnelling, diffusion or count of equivalent paths. Where two fragments meet, a constant is per site, and is to be multiplied by both coverages. The adsorbate's atoms vibrate harmonically on a rigid slab, with imaginary modes and those under 50 cm⁻¹ raised to that, which understates the entropy of what is loosely bound. They leave out the layer's own vibrations and the entropy of its arrangements. The products apart have no energy here, so no rise to them is counted.", "°C": [200, 300, 400], "forward": {"rev-vdW-DF2_zero_point_change_to_the_top_eV": -0.14, "rev-vdW-DF2_prefactor_over_the_top_at_300_°C_per_s": "6.0e+12", "log10_rate_constant_per_s": {"rev-vdW-DF2": [9.6, 10.2, 10.6], "r²SCAN+rVV10": [10.0, 10.5, 10.9], "optB88-vdW": [8.5, 9.3, 9.9], "RPBE": [8.1, 8.9, 9.6], "range": [1.9, 1.6, 1.3], "range_without_RPBE": [1.5, 1.2, 1.0]}}, "from_the_gas": {"about": "Of an ideal gas that is trapped at every collision, and then either leaves or takes this step, on 15 sites a nm². It assumes a free way to where the path begins, which may be a ready hole in the layer, so the real chance may be orders of magnitude lower.", "collisions_per_site_and_s_at_10_Pa": [5400.0, 4900.0, 4500.0], "log10_chance_per_collision_if_the_way_in_is_free": {"rev-vdW-DF2": [0.0, -0.1, -0.3], "r²SCAN+rVV10": [0.0, 0.0, 0.0], "optB88-vdW": [0.0, -0.2, -0.7], "RPBE": [-27.0, -23.2, -20.5], "range": [27.0, 23.2, 20.5], "range_without_RPBE": [0.0, 0.2, 0.7]}}}, "in_rev-vdW-DF2": {"apart": {"Rh(CH2CHCHCH2)(Cp)*": "Rh to 4 Rh; C to 1 Rh (×4)"}, "along_the_path": {"before": {"eV_against_the_top_on_the_structures_mesh": -0.4, "parting_C16–H17_Å": 1.11, "bonded": "Rh to 3 Rh; C to 1 Rh (×4)"}, "top": {"eV_against_the_top_on_the_structures_mesh": 0.0, "parting_C16–H17_Å": 1.61, "bonded": "Rh to 3 Rh; C to 1 Rh (×3); C to 2 Rh; H to 1 Rh"}, "after": {"eV_against_the_top_on_the_structures_mesh": -0.44, "parting_C16–H17_Å": 2.8, "bonded": "Rh to 3 Rh; C to 1 Rh (×3); C to 3 Rh; H to 3 Rh"}}, "at_the_top": {"bonds_to_the_slab_Å": {"Rh1–Rh(s)": [2.57, 2.61, 2.84], "C2–Rh(s)": [2.13], "C14–Rh(s)": [2.14], "C16–Rh(s)": [2.02, 2.2], "H17–Rh(s)": [1.61], "C18–Rh(s)": [2.28]}, "own_bonds_Å": {"Rh1–C5": 2.2, "C2–C5": 1.46, "Rh1–C7": 2.1, "C5–C7": 1.44, "Rh1–C9": 2.21, "C7–C9": 1.42, "Rh1–C12": 2.24, "C12–C14": 1.48, "C14–C16": 1.48, "C16–C18": 1.44, "Rh1–C20": 2.09, "C12–C20": 1.44, "C18–C20": 1.46}, "bader_charge_e": -0.3, "bader_charges_e": {"Rh1": 0.34, "C2": -0.1, "C5": -0.06, "C7": -0.07, "C9": -0.12, "C12": -0.09, "C14": -0.09, "C16": -0.17, "C18": -0.09, "C20": -0.07}, "work_function_eV": {"the_layer_alone": 3.68, "with_it": 3.34}, "wavenumbers_cm-1": "740i 57 90 99 121 152 157 177 210 259 286 294 321 333 346 414 436 447 527 557 563 596 669 696 720 751 764 803 807 817 852 889 915 924 950 953 969 998 1020 1032 1073 1130 1163 1199 1206 1271 1292 1342 1344 1397 1413 1462 1878 2941 3005 3005 3025 3036 3043 3052 3069 3109 3133", "to_the_nearest_spectators_Å": ["H11–H(l) 2.02", "H6–H(l) 2.49", "H15–N(l) 2.63"], "structure_Å": "Rh1 0.00 0.00 1.98; C2 -2.57 1.54 2.17; H3 -3.67 1.45 2.22; H4 -2.25 2.57 2.41; C5 -1.90 0.52 2.96; H6 -2.48 -0.38 3.20; C7 -0.75 0.78 3.78; H8 -0.55 0.15 4.65; C9 0.20 1.74 3.34; H10 1.14 1.86 3.89; H11 -0.11 2.57 2.72; C12 0.35 -2.02 2.86; H13 -0.45 -2.29 3.56; C14 0.92 -3.04 1.94; H15 0.82 -4.09 2.25; C16 2.25 -2.52 1.54; H17 3.49 -3.54 1.56; C18 2.48 -1.28 2.23; H19 3.46 -0.81 2.34; C20 1.37 -1.05 3.15; H21 1.52 -0.55 4.11; Rh(s) 0.48 1.31 -0.23; Rh(s) 1.87 -0.94 0.06; Rh(s) -0.84 -1.01 -0.23; Rh(s) -2.17 1.32 0.08; Rh(s) 0.50 -3.28 -0.15; Rh(s) 3.24 -3.33 -0.02; H(l) 0.44 4.44 2.19; H(l) -3.54 -2.39 2.18; N(l) 0.46 -6.46 1.16"}}, "notes": ["In RPBE the reactant lies above the free molecule at this structure, so barriers and rates from that state mean little there."], "doubts": ["Some of these results are doubtful; see the notes after them."], "notes_on_the_results": {"doubts": ["Rh(CH2CHCHCH2)(Cp)* has a ring that lies on the surface, and holds its Rh by only one carbon, so it's well on the way to splitting.", "In rev-vdW-DF2 2 of 6 starts of Rh(CH2CHCHCH2)(Cp)* didn't stay as they were. The lowest of those became Rh(CH2CHCHCH2)* + (Cp)*, 0.42 eV below the given state, which may be short-lived.", "Rh(CH2CHCHCH2)(Cp)* on the clean face has a ring that lies on the slab, and holds its Rh by only one carbon, so it's well on the way to splitting.", "In rev-vdW-DF2 2 of 5 starts of Rh(CH2CHCHCH2)(Cp)* on the clean face didn't stay as they were. The lowest of those became Rh(CH2CHCHCH2)* + (Cp)*, 0.44 eV below the given state, which may be short-lived."]}, "run_times": ["a search for a fragment's layers with the learned potential PET-MAD (162 atoms): 2,649 s on 16 vCPUs (AMD EPYC).", "anneals by molecular dynamics, and relaxations with a learned potential, and not DFT (118 atoms): 111 s on one shared H100.", "relaxations with a learned potential, and not DFT (118 atoms): 1 s on one shared H100.", "rev-vdW-DF2 relaxation of a slab in our DFT code, 4 runs (118 atoms): 83 to 121 s each on 16 vCPUs (AMD EPYC).", "rev-vdW-DF2 single point on a slab in our DFT code, with a search for lower electronic states, 4 runs (118 to 139 atoms): 56 to 1,283 s each on 16 vCPUs (AMD EPYC, Intel Xeon).", "a search for a fragment's poses with the learned potential PET-MAD (121 atoms): 1,165 s on 16 vCPUs (AMD EPYC).", "a search for a step's saddles with the learned potential PET-MAD, 2 runs (121 to 139 atoms): 1,781 to 1,880 s each on 16 vCPUs (AMD EPYC, Intel Xeon).", "a search for a fragment's poses among spectators with the learned potential PET-MAD (139 atoms): 1,633 s on 16 vCPUs (Intel Xeon).", "rev-vdW-DF2 search for a saddle and its ends in our DFT code, with the learned potential PET-MAD choosing the steps (139 atoms): 2,544 s on 16 vCPUs (Intel Xeon).", "r²SCAN+rVV10 single point on a slab in our DFT code, with a search for lower electronic states, 2 runs (118 to 139 atoms): 341 to 605 s each on 16 vCPUs (AMD EPYC, Intel Xeon).", "optB88-vdW single point on a slab in our DFT code, with a search for lower electronic states, 2 runs (118 to 139 atoms): 118 to 131 s each on 16 vCPUs (AMD EPYC).", "RPBE single point on a slab in our DFT code, with a search for lower electronic states, 2 runs (118 to 139 atoms): 106 to 207 s each on 16 vCPUs (AMD EPYC, Intel Xeon).", "rev-vdW-DF2 force constants of an adsorbate by finite differences in our DFT code, 4 runs (139 atoms): 1,291 to 3,081 s each on 16 vCPUs (AMD EPYC, Intel Xeon)."]}